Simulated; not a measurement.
{"formula": "Cs2Ag2Cl5", "space_group": "P4/mmm", "property": "electric field gradients and quadrupole couplings", "method": {"name": "r²SCAN+rVV10", "program": "dft", "known_error": "In our tests on 74 crystals, 83 quadrupole couplings of various elements lay typically 10% from the measured ones, and within 25% four times in five, though small ones can be far off."}, "notes": ["The gradients are for atoms at rest. Vzz is the tensor's principal value of largest size. A coupling is the size of eQVzz/h, for the isotope's tabulated quadrupole moment Q (Stone, IAEA, INDC(NDS)-0833, 2021). A site's number counts its element's sites in the structure's order."], "caution": "Some of these results are doubtful; see the notes after them.", "structure": {"cell": {"a": 5.042, "c": 10.506}, "sites": [["Cs", "1a", 0, 0, 0], ["Cs", "1b", 0, 0, 0.5], ["Ag", "2h", 0.5, 0.5, 0.2525], ["Cl", "1c", 0.5, 0.5, 0], ["Cl", "4i", 0, 0.5, 0.2756]], "relaxed_in": "r²SCAN+rVV10", "starting_structure": "a calculated one from the Alexandria database"}, "values": {"sites": {"Cs1": {"Vzz_1e21_V_per_m2": 3.74, "asymmetry": 0.0, "isotope": "133Cs", "quadrupole_coupling_size_MHz": 0.31, "highest_NQR_line_MHz": 0.066}, "Cs2": {"Vzz_1e21_V_per_m2": -8.39, "asymmetry": 0.0, "isotope": "133Cs", "quadrupole_coupling_size_MHz": 0.695, "highest_NQR_line_MHz": 0.149}, "Ag": {"Vzz_1e21_V_per_m2": -3.83, "asymmetry": 0.0}, "Cl1": {"Vzz_1e21_V_per_m2": 8.24, "asymmetry": 0.0, "Vzz_axis": "along c (towards a neighbouring Ag)", "isotope": "35Cl", "quadrupole_coupling_size_MHz": 16.3, "highest_NQR_line_MHz": 8.14}, "Cl2": {"Vzz_1e21_V_per_m2": 18.9, "asymmetry": 0.16, "Vzz_axis": "at right angles to c (towards a neighbouring Ag)", "isotope": "35Cl", "quadrupole_coupling_size_MHz": 37.4, "highest_NQR_line_MHz": 18.8}}}, "ground_state": {"method": "r²SCAN+rVV10", "program": "dft", "energy_above_hull_meV_per_atom": 22, "magnetic_order": "none"}, "notes_on_the_results": {"notes": ["By Löwdin's projections, Cl1's p orbital along the axis of Vzz holds 1.83 electrons, and the two across it 1.87 each on average; Cl2's p orbital along the axis of Vzz holds 1.67 electrons, and the two across it 1.90 each on average. These counts move charge from anions to cations, so they compare only between sites with like neighbours, and to about 0.03 electron. In our tests such counts followed large changes of a gradient, but not always those of about 10%.", "At Cs1, Cs2 and Ag, a coarser mesh of k-points may change the gradient by up to a quarter, or by 0.04 × 10²¹ V/m² where it is small.", "The remaining notes are on the crystal's structure and ground state.", "By the formula's charges, there are holes on its Ag or its anions, which r²SCAN+rVV10 may spread too far. So the real crystal may have moments or a gap, as most other salts with such holes do in our calculations."]}, "run_times": {"this_property": ["r²SCAN+rVV10 single point with electric field gradients, 2 runs (9 atoms): 11 s (726 k-points) and 18 s (1,440 k-points) on 16 vCPUs (Intel Xeon).", "r²SCAN+rVV10 single point (9 atoms, 384 k-points): 42 s on 4 vCPUs (Intel Xeon).", "Together these used 11 vCPU-minutes."]}}